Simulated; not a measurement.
{"formula": "Sr5PtAu", "space_group": "P2_1/m", "property": "Bader charges", "method": {"name": "r²SCAN, with Bader's analysis of the density", "program": "our DFT code", "known_error": "In our tests on over 100 crystals, our DFT code's and VASP's mean charges of an element differed by 0.01 e in the median, and by about 0.3 e at most, in perchlorates, where our DFT code's match a calculation with all the electrons."}, "notes": ["Sites are numbered by element in the order of the structure's list, and are given only where an element's atoms differ by 0.05 e or more.", "A Bader charge is not an oxidation state: in a salt it's usually smaller, and in an alloy it also counts how the atoms share the space.", "Our own script averages the atoms' charges, and gives any maximum of the density on a bond between two like atoms of a non-metal or metalloid to those atoms.", "Electrons between the atoms, as in an electride, count as an atom's unless the density has a maximum there.", "The values leave out spin–orbit coupling."], "structure": {"cell": {"a": 8.583, "b": 4.531, "c": 14.069, "beta": 92.39}, "sites": [["Sr", "2e", 0.0661, 0.25, 0.1704], ["Sr", "2e", 0.3451, 0.25, 0.7798], ["Sr", "2e", 0.3568, 0.25, 0.3695], ["Sr", "2e", 0.671, 0.25, 0.9803], ["Sr", "2e", 0.8578, 0.25, 0.4291], ["Pt", "2e", 0.4396, 0.25, 0.1512], ["Au", "2e", 0.9372, 0.25, 0.6606]], "relaxed_in": "r²SCAN", "starting_structure": "a calculated one from the Alexandria database"}, "values": {"mean_charges_e": {"Sr": 0.95, "Pt": -2.5, "Au": -2.26}, "charges_of_unlike_sites_e": {"Sr1": 0.95, "Sr2": 0.94, "Sr3": 0.99, "Sr4": 0.96, "Sr5": 0.93}, "mean_basin_volumes_Å3": {"Sr": 32.7, "Pt": 54.0, "Au": 55.9}}, "ground_state": {"method": "r²SCAN", "program": "our DFT code", "energy_above_hull_meV_per_atom": 48, "magnetic_order": "none"}, "run_times": {"this_property": ["Our DFT code, r²SCAN single point with Bader charges (14 atoms, 162 k-points): 15 s on 16 vCPUs (AMD EPYC)."]}}